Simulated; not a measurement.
{"formula": "C5H8BrCuF2NO2", "space_group": "P2_1/m", "property": "orbital make-up of the electronic states", "method": {"name": "r²SCAN+rVV10, with Löwdin's projections of the states", "program": "our DFT code", "known_error": "In our tests on 61 crystals, our DFT code and VASP agreed within 0.05 eV on a centre and 1 point on a share nine times in ten, but another choice of orbitals often changes a share by 10 to 60% of itself, and typically moves a centre by 0.1 eV, or by 0.3 for an early metal's d and 0.7 for a metal's p."}, "notes": ["Our DFT code projects the states on free atoms' orbitals, made orthogonal by Löwdin's method, and our own script averages over energy, so counts and shares are approximate.", "A shell's centre is the mean energy of the middle 80% of its filled states, over all its element's atoms, and its marks are the means around their 10% and 90% points. Its count includes its share of the bonds, so a formally empty shell has one too.", "What a shell has below the lowest energy that is counted, as in the 2s bands of N, O and F, is left out, so its count can be short.", "Energies are from the valence-band top, and states are counted down to −12 eV. A shell may have gaps between its marks, so its centre is a mean and needn't be a level. Weight in a distant band can pull a mark far out, and the centre too.", "The shares of the highest filled and the lowest empty state are means over any states that are degenerate with them. Those within 0.3 eV can differ, since a flatter band nearby can outweigh that state.", "The rest of the states lies in shells that aren't named, such as most elements' outer s, or in no orbital, as between the atoms. Most metals' empty p shells aren't projected on, so their neighbours' counts and shares take in part of that weight.", "These states are calculated without spin–orbit coupling, which would split Br 4p.", "The remaining notes are on the crystal's structure and ground state.", "r²SCAN binds monovalent Cu in oxides too weakly against divalent Cu and the metal, by about 0.1 eV for each Cu atom in our test against measurement. So it makes Cu₂O unstable against CuO and Cu, though the real one is stable. r²SCAN binds monovalent Cu in halides too weakly against divalent Cu and the metal, by 0.3 to 0.5 eV for each Cu atom in our tests against measurement. So it makes the real CuCl, CuBr and CuI unstable, and halides with less Cu too stable.", "Without a U, the gap in r²SCAN+rVV10 of a compound with moments on an open d shell can be several times too narrow.", "r²SCAN+rVV10 can choose the wrong magnetic order, or give one to a crystal that really has none."], "values": {"filled_shells": {"N 2p": {"electrons_per_atom": 3.6, "centre_eV": -4.83, "lower_mark_eV": -9.6, "upper_mark_eV": -1.4}, "H 1s": {"electrons_per_atom": 0.5, "centre_eV": -6.4, "lower_mark_eV": -9.3, "upper_mark_eV": -3.4}, "Cu 3d": {"electrons_per_atom": 9.2, "centre_eV": -1.64, "lower_mark_eV": -4.3, "upper_mark_eV": -0.1}, "C 2p": {"electrons_per_atom": 2.8, "centre_eV": -5.09, "lower_mark_eV": -9.9, "upper_mark_eV": -1.3}, "O 2p": {"electrons_per_atom": 5.1, "centre_eV": -4.28, "lower_mark_eV": -7.7, "upper_mark_eV": -1.3}, "Br 4p": {"electrons_per_atom": 5.0, "centre_eV": -2.24, "lower_mark_eV": -5.5, "upper_mark_eV": -0.6}, "F 2p": {"electrons_per_atom": 5.7, "centre_eV": -3.28, "lower_mark_eV": -5.5, "upper_mark_eV": -1.5}}, "shares_within_0.3_eV_of_the_valence_band_top_percent": {"Cu 3d": 60, "O 2p": 14, "C 2p": 9, "Br 4p": 9, "N 2p": 3, "F 2p": 1, "the rest": 3}, "shares_within_0.3_eV_of_the_conduction_band_bottom_percent": {"Cu 3d": 70, "F 2p": 14, "N 2p": 5, "O 2p": 4, "H 1s": 1, "C 2p": 1, "the rest": 5}, "shares_of_the_highest_filled_state_percent": {"Cu 3d": 68, "O 2p": 18, "N 2p": 7, "C 2p": 1, "F 2p": 1, "Br 4p": 1, "the rest": 3}, "shares_of_the_lowest_empty_state_percent": {"Cu 3d": 70, "F 2p": 14, "N 2p": 5, "O 2p": 4, "H 1s": 1, "C 2p": 1, "the rest": 5}}, "structure": {"cell": {"a": 7.688, "b": 6.59, "c": 8.457, "beta": 105.67}, "sites": [["N", "2e", 0.136, 0.25, 0.1556], ["H", "2e", 0.308, 0.25, 0.8305], ["H", "2e", 0.3979, 0.25, 0.1391], ["H", "2e", 0.8659, 0.25, 0.1515], ["H", "2e", 0.984, 0.25, 0.6809], ["H", "4f", 0.1749, 0.569, 0.5784], ["H", "4f", 0.3791, 0.5688, 0.5775], ["Cu", "2e", 0.2196, 0.25, 0.4017], ["C", "2e", 0.0259, 0.25, 0.8141], ["C", "2e", 0.2076, 0.25, 0.8983], ["C", "2e", 0.258, 0.25, 0.0681], ["C", "2e", 0.9015, 0.25, 0.9062], ["C", "2e", 0.9594, 0.25, 0.0762], ["O", "4f", 0.2765, 0.0204, 0.5772], ["Br", "2e", 0.6523, 0.25, 0.7992], ["F", "2e", 0.4649, 0.25, 0.403], ["F", "2e", 0.9783, 0.25, 0.4185]], "relaxed_in": "r²SCAN+rVV10", "starting_structure": "a measured one from the Crystallography Open Database"}, "ground_state": {"method": "r²SCAN+rVV10", "program": "our DFT code", "energy_above_hull_meV_per_atom": 209, "magnetic_order": "antiferromagnetic"}, "run_times": {"this_property": ["Our DFT code, r²SCAN+rVV10 single point with density of states (40 atoms, 48 k-points, 504-point k-mesh for the density of states, spin-polarised): 3.5 min on 16 vCPUs (AMD EPYC)."]}}